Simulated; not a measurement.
{"formula": "CaMg2Pd2", "space_group": "I4/mmm", "property": "optical response and colour of a metal", "method": {"name": "r²SCAN", "program": "dft", "known_error": "In our tests on 21 metals, its reflectance near 633 nm missed the measured one by 4 percentage points in the median, but by 19 to 28 in copper, TiN and AuAl₂, and in an earlier test by 38 in VN."}, "notes": ["The spectrum is that of independent particles, without local fields or spin–orbit coupling. The free electrons' damping isn't calculated, but taken as 0.1 eV. The transitions between bands are smeared by 0.1 eV, and their lifetimes, which would smooth peaks and dips, are left out.", "A reflectance is a flat surface's at normal incidence, and the colour is that of its mirror reflection in daylight. They and ε are means over polarisations. The film is free-standing and has that mean ε, and the sunlight is AM1.5G. The sphere is far smaller than the wavelength, and a value for a range is a mean over photon energy.", "The lowest plasmon is taken as the first energy at which ε₁ rises through zero with an ε₂ under 2, or under 5 if that zero is sharp. The strongest peak of energy loss can lie far higher."], "values": {"unscreened_plasma_energy_of_free_electrons_eV": 5.69, "least_unscreened_plasma_energy_over_polarisations_eV": 5.28, "polarisation_of_plasmon_and_onset": "along c", "lowest_plasmon_eV": 7.94, "interband_onset_eV": null, "reflectance_percent": {"450 nm": 56, "550 nm": 66, "633 nm": 74, "650 nm": 75}, "permittivity_at_633_nm": {"ε1": -13, "ε2": 10}, "interband_ε2": {"0.5 eV": 49, "0.75 eV": 29, "1 eV": 25, "1.25 eV": 22, "1.5 eV": 19, "2 eV": 9.1, "3 eV": 6.3, "5 eV": 3.1}, "plasmonic_quality_−ε1/ε2_at_633_nm": 1.3, "colour_CIELAB": {"L*": 86, "a*": 2, "b*": 9, "C*": 10}, "sunlight_absorbed_by_an_opaque_piece_percent": 29, "daylight_through_a_10_nm_film_percent": 40, "width_of_hyperbolic_range_eV": 0.0, "absorption_of_a_small_sphere_in_water_um2_per_um3": {"400 to 700 nm": 29, "700 to 1350 nm": 4.3}, "mean_interband_ε2_from_800_to_2500_nm": 27}, "structure": {"cell": {"a": 4.19, "c": 11.867}, "sites": [["Ca", "2a", 0, 0, 0], ["Mg", "4d", 0, 0.5, 0.25], ["Pd", "4e", 0, 0, 0.3896]], "relaxed_in": "r²SCAN", "starting_structure": "a calculated one from the Alexandria database"}, "ground_state": {"method": "r²SCAN", "program": "dft", "energy_above_hull_meV_per_atom": 74, "magnetic_order": "none"}, "notes_on_the_results": {"notes": ["The free electrons' plasma energy is 5.69 eV (5.3 across c and 6.4 along c). The plasmon is given for light polarised along c, where the crystal conducts best. With the transitions between bands, the lowest plasmon lies at 7.94 eV, where that polarisation's ε₁ rises through zero and ε₂, with the free electrons' part, is 1.5. By axis, the lowest plasmons are: none under 8 eV across c and 7.94 eV along c.", "For light polarised along c, the ε₂ of the transitions between bands is already over 1 at 0.3 eV, the lowest energy that is looked at, so no onset is given. A clear window, in which it stays under 1 just above the plasmon, is looked for only where the plasmon lies under 5 eV.", "At 633 nm, depending on the polarisation, it reflects 73% across c and 77% along c, a contrast of 5 points by the unrounded values.", "The absorption of a small sphere of it in water has no strong, clear peak between 0.5 and 5 eV, but rises to 145 μm² per μm³ by 5 eV. The sphere's plasmon needs ε₁ near −3.5 and a small ε₂."]}, "run_times": {"this_property": ["r²SCAN single point with independent-particle optics (5 atoms, 576 k-points, 80 bands, k·p interpolation between the k-points): 35 s on 4 vCPUs (AMD EPYC)."]}}